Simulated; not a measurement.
{"formula": "RbLiFe2Cl6", "space_group": "P1", "property": "magnetic ground state among collinear orders", "method": {"name": "r²SCAN+U+rVV10 (U = 2.5 eV on Fe)", "program": "dft", "known_error": "On oxides and halides with a U in our tests, it told rightly whether a magnet has a net moment or is an antiferromagnet in 158 of 184, missed measured ordered moments by 0.3 μB on average, and gave an order to 10 of 11 that really have none. Its competing phases and elements may have used any of our builds. Put on one zero, their energies agreed within 0.13 meV per atom in nine of ten, but about one magnetic run in fifty ended in another state."}, "notes": ["The moments are spins alone, and a site's is that within a sphere whose radius is about 0.4 of its atom's shortest bond.", "A label such as Fe1 counts that element's sites, in the structure's order.", "In our tests on five chlorides and bromides, the gap in r²SCAN with a U was up to 1.5 eV too narrow."], "caution": "Some of these results are doubtful; see the notes after them.", "structure": {"cell": {"a": 6.483, "b": 6.709, "c": 6.858, "alpha": 108.14, "beta": 96.13, "gamma": 110.99}, "sites": [["Rb", "1a", 0, 0, 0], ["Li", "1a", 0.3888, 0.8721, 0.3643], ["Fe", "1a", 0.318, 0.458, 0.6889], ["Fe", "1a", 0.7691, 0.4977, 0.3141], ["Cl", "1a", 0.0652, 0.5388, 0.15], ["Cl", "1a", 0.1635, 0.0605, 0.536], ["Cl", "1a", 0.5601, 0.5654, 1.0105], ["Cl", "1a", 0.5737, 0.6961, 0.5415], ["Cl", "1a", 0.5366, 0.1023, 0.1728], ["Cl", "1a", 0.9929, 0.5274, 0.645]], "relaxed_in": "r²SCAN+U+rVV10 (U = 2.5 eV on Fe)", "starting_structure": "a calculated one from the Alexandria database"}, "values": {"magnetic_order": "ferrimagnetic", "kind_of_order_is_decided_in_this_method": true, "net_moment_μB_per_formula_unit": 0.0, "site_moments_μB": {"Fe1": 3.5, "Fe2": -3.52, "Cl1": -0.05, "Cl2": 0.04, "Cl5": -0.04}, "list_of_orders": [{"order": "the ground state's order (spins opposed in all of the Fe1–Fe2 pairs at 4.09 Å, all at 4.30 Å, all at 4.80 Å and all at 5.66 Å)", "energy_meV_per_magnetic_atom": -13.1}, {"order": "spins opposed in all of the Fe1–Fe2 pairs at 4.09 Å, all at 4.30 Å, all at 4.80 Å and none at 5.66 Å", "energy_meV_per_magnetic_atom": -12.2}, {"order": "spins opposed in all of the Fe1–Fe2 pairs at 4.09 Å, none at 4.30 Å, all at 4.80 Å and all at 5.66 Å", "energy_meV_per_magnetic_atom": -11.0}, {"order": "spins opposed in none of the Fe1–Fe2 pairs at 4.09 Å, all at 4.30 Å, all at 4.80 Å and all at 5.66 Å", "energy_meV_per_magnetic_atom": -10.9}, {"order": "parallel spins", "energy_meV_per_magnetic_atom": 0}]}, "ground_state": {"method": "r²SCAN+U+rVV10", "program": "dft", "energy_above_hull_meV_per_atom": 86}, "notes_on_the_results": {"notes": ["By their coarse meshes of k-points, the list's energies can be several meV off.", "The crystal's relaxation moved far from the starting structure.", "Its opposed Fe moments are equal, as in an antiferromagnet, and it counts as ferrimagnetic only because no symmetry relates their sites. Spins are opposed in all of the Fe1–Fe2 pairs at 4.09 Å and in all at 4.30 Å. The pairs that Cl bridges at over 140° are Fe–Cl–Fe at 4.80 Å (156°), all opposed.", "This is the lowest state found from 22 collinear starts. The list's distances and energies, per Fe, are from rougher runs with fewer k-points, on the structure relaxed from parallel spins. With the full k-points, and relaxed only where that promised a gain, this state lies 13.2 meV per Fe below parallel spins. Relaxing this order promised next to no gain, so its structure is the one to which the parallel start relaxed. The list leaves out further states, from −9.9 up.", "The electrons with a U may settle in several states, and this is the lowest that a search found in this cell."]}}